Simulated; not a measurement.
{"formula": "Ga2Al5", "space_group": "C2/c", "property": "Bader charges", "method": {"name": "r²SCAN, with Bader's analysis of the density", "program": "our DFT code", "known_error": "In our tests on over 100 crystals, our DFT code's and VASP's mean charges of an element differed by 0.01 e in the median, and by about 0.3 e at most, in perchlorates, where our DFT code's match a calculation with all the electrons."}, "notes": ["Sites are numbered by element in the order of the structure's list, and are given only where an element's atoms differ by 0.05 e or more.", "A Bader charge is not an oxidation state: in a salt it's usually smaller, and in an alloy it also counts how the atoms share the space.", "Our own script averages the atoms' charges, and gives any maximum of the density on a bond between two like atoms of a non-metal or metalloid to those atoms.", "Electrons between the atoms, as in an electride, count as an atom's unless the density has a maximum there."], "values": {"mean_charges_e": {"Ga": -0.66, "Al": 0.27}, "charges_of_unlike_sites_e": {"Al1": 0.46, "Al2": 0.23, "Al3": 0.21}, "mean_basin_volumes_Å3": {"Ga": 19.6, "Al": 15.3}}, "structure": {"cell": {"a": 14.971, "b": 4.914, "c": 6.303, "beta": 90.18}, "sites": [["Ga", "8f", 0.0726, 0.1289, 0.1103], ["Al", "4e", 0, 0.6287, 0.25], ["Al", "8f", 0.1449, 0.3817, 0.4642], ["Al", "8f", 0.2129, 0.1183, 0.8221]], "relaxed_in": "r²SCAN", "starting_structure": "a calculated one from the Alexandria database"}, "ground_state": {"method": "r²SCAN", "program": "our DFT code", "energy_above_hull_meV_per_atom": 89, "magnetic_order": "none"}, "run_times": {"this_property": ["Our DFT code, r²SCAN single point with Bader charges (14 atoms, 384 k-points): 8 s on 16 vCPUs (AMD EPYC)."]}}